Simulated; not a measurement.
{"formula": "In5SnSb3Te", "space_group": "P1", "property": "surface energy and work function", "of": {"face": "(2 0 3)", "terminations": ["In5SnSb3Te, with In5SnSb3Te at 2.31 Å beneath it as cut", "In5SnSb3Te, with In5SnSb3Te at 2.31 Å beneath it as cut"]}, "method": {"name": "r²SCAN+rVV10 on a slab", "program": "dft", "known_error": "In our r²SCAN tests, work functions were 0.2 eV too low on average and up to 0.7 (37 faces of 16 crystals), and five elements' mean surface energies within 21% of measurement; compounds' are untested."}, "notes": ["The surface stress is rough: in our test on one face of a metal, it went from 0.8 to 1.9 N/m with the mesh and the thickness.", "The cut breaks 4.0 In–Sb (2.82 to 2.84 Å), 1.3 In–Sn (2.77 to 2.78 Å) and 1.3 In–Te (2.94 Å) bonds per nm², for the two new faces together.", "The slab's two sides end in the same planes, but their atoms may lie differently, so its energy and stress are their means, and any pair of numbers has one for each.", "The slab is bare and stoichiometric. A learned potential (PET-OMat) chose its cut and starting positions, from which r²SCAN+rVV10 relaxed it, with its middle held. A reconstruction may have been missed, and no other thickness was tried.", "The values leave out spin–orbit coupling.", "The remaining notes are on the crystal's structure and ground state.", "Without spin–orbit coupling, a narrow gap in r²SCAN+rVV10 of a compound of Sb, Te, Hg or Tl can be too wide as well as too narrow."], "caution": "Some of these results are doubtful; see the notes after them.", "structure": {"cell": {"a": 6.549, "b": 8.034, "c": 8.017, "alpha": 80.25, "beta": 65.87, "gamma": 65.92}, "sites": [["In", "1a", 0, 0, 0], ["In", "1a", 0.1793, 0.4049, 0.201], ["In", "1a", 0.3926, 0.8074, 0.385], ["In", "1a", 0.602, 0.1951, 0.5753], ["In", "1a", 0.7985, 0.6151, 0.7836], ["Sn", "1a", 0.0499, 0.1037, 0.2897], ["Sb", "1a", 0.2497, 0.5044, 0.49], ["Sb", "1a", 0.4368, 0.9036, 0.6896], ["Sb", "1a", 0.8452, 0.704, 0.0877], ["Te", "1a", 0.642, 0.3071, 0.8876]], "relaxed_in": "r²SCAN+rVV10", "starting_structure": "a calculated one from the Materials Project", "slab": {"atoms": 50, "thickness_A": 11.6, "surface_cell": {"a": 8.03, "b": 19.1, "gamma": 81.8}}}, "values": {"mean_surface_energy_J_per_m2": 0.53, "work_function_eV": null, "mean_tensile_surface_stress_averaged_over_directions_N_per_m": 0.4, "outer_atoms_move_out_from_slab_middle_A": [{"In": {"least": -0.67, "greatest": -0.45}, "Sb": 0.27, "Te": 0.03, "Sn": 0.6}, {"In": {"least": -0.62, "greatest": -0.38}, "Sb": 0.27, "Te": 0.04, "Sn": 0.55}]}, "ground_state": {"method": "r²SCAN+rVV10", "program": "dft", "energy_above_hull_meV_per_atom": 10, "magnetic_order": "none"}, "notes_on_the_results": {"notes": ["The crystal has next to no gap, but the slab has one of 0.79 eV, and its Fermi level is taken at the middle of that. So its levels are unreliable, and aren't given as values."]}, "run_times": {"this_property": ["The learned potential PET-OMat, first guess at the structure, which DFT may not use (10 atoms): 9 s on 4 vCPUs (Intel Xeon).", "The learned potential PET-OMat, screening and relaxations of candidate slabs, 3 runs (at most 112 atoms): from 59 s (1 face) to 3.0 min (18 faces) on 16 vCPUs, summing to 5.2 min.", "r²SCAN+rVV10 relaxation in a fixed cell (50 atoms, 10 k-points, cell with vacuum, 5 steps): 7 s on one H100 GPU.", "r²SCAN+rVV10 relaxation in a fixed cell, 4 runs (cell with vacuum): from 95 s (30 atoms, 15 k-points, 7 steps) to 3.5 min (40 atoms, 18 k-points, 7 steps) on 16 vCPUs (AMD EPYC), summing to 8.4 min.", "r²SCAN+rVV10 single point (50 atoms, 21 k-points, cell with vacuum): 7 s on one H100 GPU.", "r²SCAN+rVV10 single point (10 atoms, 609 k-points): 4.3 min on 4 vCPUs (Intel Xeon Platinum 8488C).", "r²SCAN+rVV10 single point, 7 runs: from 56 s (10 atoms, 567 k-points) to 4.4 min (20 atoms, 324 k-points) on 16 vCPUs, summing to 15 min.", "r²SCAN+rVV10 single point with band energies, 3 runs (cell with vacuum): from 1.8 min (20 atoms, 63 k-points, bands at 20 k-points) to 4.6 min (50 atoms, 21 k-points, bands at 11 k-points) on 16 vCPUs, summing to 11 min.", "Together these used 11 vCPU-hours and 15 s of an H100.", "These runs were for 5 cuts of its faces together."]}}